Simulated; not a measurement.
{"property": "adsorption energy", "adsorbate": "CoCp2", "adsorbate_name": "bis(cyclopentadienyl)cobalt", "adsorbate_formula": "C10H10Co", "surface": "TiN(111), with a full layer of O in the places of the next N", "series": ["Adsorption of the compounds MCp2 on TiN(111), with a full layer of O in the places of the next N, changing the central atom M", "Adsorption of CoCp2 on TiN(111), changing how the surface is ended"], "definition": "The energy of the slab with one adsorbate, less those of the relaxed clean slab and the free adsorbate, so that a negative one means binding. It has no zero-point, thermal or spin–orbit term.", "method": "Plane-wave PAW DFT, with a dipole correction and Gaussian smearing of 0.2 eV, extrapolated to none. r²SCAN+rVV10 relaxed the slabs at a cutoff of 570 eV with a shifted 2×2 mesh, and their energies are single points with a shifted 3×3 mesh. rev-vdW-DF2 and vdW-DF2 each relaxed the lowest structure and its references again, with no search of its own (so a looser form may be lower in it) and with the slab scaled to its own lattice, at 510 eV (570 for vdW-DF2). The free adsorbate is in a box, at Γ with 0.01 eV of smearing, relaxed from a conformer that the learned potential OrbMol chose. The DFT code's cutoffs are the middle of a smooth edge, and its single points have its search for lower electronic states. Its runs with the adsorbate are spin-polarised, with a free moment.", "slab": "The slab was cut from the bulk crystal, with 7 atomic layers, of which 4 are Ti. The lowest 3 are held at the bulk's places. A held layer of O covers its back. Its cell has 48 Ti, 36 N and 24 O, and one adsorbate on one side, which is 1.08 per nm².", "search": "The learned potential PET-MAD with D3 and another learned potential proposed poses from 240 starts and 48 further moves. DFT took a few steps in 14 trials, and went on to relax 3. The search was for the whole molecule, and didn't look for its reactions, whose products may lie much lower. A further search with PET-MAD, from 80 more starts, let the molecule's ligands slip on its metal, and DFT's trials include its best whole poses. Starts were put in contact, so a barrier may lie between the gas and a structure here.", "known_errors": "This sort of face wasn't checked against measurements. On others r²SCAN+rVV10 mostly bound small adsorbates too strongly, with mean errors of 23% for atoms, radicals and CO on bare metals, 31% for other molecules there and 41% on bare conducting compounds. Against the RPA on its own structures, on Cu, Ru, Mo and TiN, r²SCAN+rVV10 bound molecules more strongly by 0.42 eV on average (44%, in 38 cases), and atoms and radicals by 0.45 eV (12%, in 17). rev-vdW-DF2 did so by 21% and 13%. In 70 random cases, two searches that were at least as thorough as this one differed by over 0.05 eV in five (by up to 1.2 eV, or about 50%), and in a sixth only one of them found a minimum with the molecule whole. So a lower structure is missed in a few per cent or more. In 25 cases, 1.3 to 2 times the area moved the energy by 0.02 eV on average (1%), and 0.19 at most. On ten metallic faces two more held layers moved CO's and O's energies by 0.06 eV on average (2%), and by 0.13 at most.", "notes": ["The full, ordered layer is an idealised ending."], "adsorption_energy_eV": {"r²SCAN+rVV10": -1.56, "rev-vdW-DF2": -1.64, "vdW-DF2": -1.42}, "agreement": "The 3 functionals agree on the sign. They span 0.22 eV, or 14% of r²SCAN+rVV10's value.", "log10_of_the_desorption_rate_per_s": {"about": "Only an estimate, which takes the binding energy for the barrier. Its prefactor of 1e16 per second is assumed, and could be off by two or three powers of ten. Each 0.1 eV of error in the energy is about another, and r²SCAN+rVV10 mostly binds too strongly, so the true rate is probably higher, and may lie outside the range. A reaction may come first.", "150 °C": {"r²SCAN+rVV10": -3, "range_over_the_functionals": [-4, -1]}, "300 °C": {"r²SCAN+rVV10": 2, "range_over_the_functionals": [2, 4]}}, "in_r²SCAN+rVV10": {"geometry": {"about": "A bond here is a distance within 0.4 Å of the sum of two covalent radii, or 0.3 Å with H.", "binding": "No atom of it is within bonding distance of the surface, and it has no ordinary hydrogen bond.", "pair_that_comes_nearest_to_a_bond_ang": {"adsorbate H to surface Ti": 3.01}, "height_of_its_lowest_C_over_the_outermost_O_ang": 2.75, "its_most_changed_bonds_free_and_adsorbed_ang": {"Co–C": [[2.123, 2.037], [2.123, 2.04], [2.11, 2.038], [2.091, 2.02]], "C–C": [[1.405, 1.428], [1.405, 1.422], [1.436, 1.422], [1.442, 1.428]]}, "largest_move_in_the_slab_but_for_H_ang": {"Ti": 0.04}, "shortest_distance_to_its_periodic_images_ang": 5.78}, "parts_of_the_energy_eV": {"straining_the_slab": 0.13, "straining_the_adsorbate": 0.19, "between_its_periodic_images_without_the_slab": -0.01, "joining_the_two_in_those_shapes": -1.87}, "rVV10's_term_within_the_whole_eV": -0.52, "bader_charges_e": {"net_on_the_adsorbate's_atoms": 0.73}, "dipole_of_the_free_adsorbate_debye": 0.04, "work_function_clean_and_covered_eV": [5.64, 2.41], "d_band_centre_of_the_clean_site_from_the_fermi_level_eV": {"Ti": 0.69}, "moments_muB": {"free_adsorbate": 1.0, "clean_slab": 0.0, "slab_with_the_adsorbate": 0.2, "of_which_on_the_adsorbate_by_hirshfeld": 0.22}, "structure": {"about": "In Å, from the slab's nearest atom, with z along the outward normal.", "cell_ang": [[10.347, 0.0, 0.0], [-5.174, 8.961, 0.0], [0.0, 0.0, 30.0]], "adsorbate": ["Co -2.56 -1.47 3.79", "C -4.34 -1.32 2.81", "C -3.63 -0.08 2.75", "C -3.40 0.36 4.09", "C -3.95 -0.61 4.97", "C -4.55 -1.64 4.18", "H -4.63 -1.92 1.96", "H -3.28 0.41 1.85", "H -2.86 1.25 4.37", "H -3.91 -0.59 6.05", "H -5.02 -2.54 4.55", "C -1.52 -2.93 2.81", "C -0.82 -1.69 2.75", "C -0.55 -1.27 4.08", "C -1.11 -2.23 4.97", "C -1.69 -3.27 4.18", "H -1.90 -3.49 1.97", "H -0.57 -1.15 1.85", "H -0.06 -0.35 4.36", "H -1.11 -2.18 6.05", "H -2.22 -4.13 4.56"], "nearest_atoms_of_the_slab": ["O 0.00 0.00 0.00", "O -2.58 1.49 0.00", "O -5.16 -2.97 0.00", "O -2.58 -4.47 0.00", "O 0.00 -2.98 -0.01", "O -5.16 0.00 -0.01", "O -2.58 -1.48 0.00", "Ti -4.29 -1.48 -0.99", "Ti -1.72 -2.96 -0.99", "Ti 0.88 -1.48 -0.97", "Ti -4.31 1.51 -0.97", "Ti -1.72 0.01 -0.98", "O 2.59 -1.48 -0.01", "O 0.01 -5.96 -0.01", "Ti -1.72 -5.95 -0.95", "Ti -6.88 -2.97 -0.95", "Ti -4.30 -4.46 -0.95"]}}, "as_the_other_functionals_relaxed_it": {"rev-vdW-DF2": {"lattice_longer_by_percent": 0.1, "distance_from_its_H_to_Ti_ang": 3.05}, "vdW-DF2": {"lattice_longer_by_percent": 2.5, "distance_from_its_H_to_Ti_ang": 3.18}}, "orbital_levels_from_the_vacuum_eV": {"about": "An empty level within 1.2 eV of the vacuum is left out.", "r²SCAN+rVV10": {"free_adsorbate": {"highest_filled": -3.04, "lowest_empty": -2.17}}}, "runs_below": "They are those on the slab with its adsorbate, and any that ran out of memory. The references' had like inputs, and are left out with their warnings. The first steps were stopped after six on purpose, which the DFT code can call a failure.", "run_times": ["relaxations with a learned potential, and not DFT (129 atoms): 48 s on one shared H100.", "search for poses with the learned potential PET-MAD-S 1.6.0 and D3, 2 runs (129 atoms): 1,907 to 2,015 s each on 16 vCPUs (AMD EPYC).", "r²SCAN+rVV10 first steps from several poses in the DFT code, 4 runs (129 atoms): 1,349 to 5,071 s each on 8 vCPUs (AMD EPYC, Intel Xeon).", "r²SCAN+rVV10 relaxation, 5 runs (129 atoms): 317 to 1,534 s each on 8 vCPUs (AMD EPYC, Intel Xeon).", "run in the DFT code that needed more memory: 969 s on 16 vCPUs (Intel Xeon).", "r²SCAN+rVV10 single point (129 atoms): 382 s on 32 vCPUs (AMD EPYC).", "run in the DFT code that needed more memory, 2 runs: 256 to 558 s each on 8 vCPUs (AMD EPYC, Intel Xeon).", "rev-vdW-DF2 relaxation (129 atoms): 1,288 s on 8 vCPUs (AMD EPYC).", "rev-vdW-DF2 single point (129 atoms): 112 s on 8 vCPUs (AMD EPYC).", "vdW-DF2 relaxation (129 atoms): 720 s on 16 vCPUs (AMD EPYC).", "vdW-DF2 single point (129 atoms): 1,286 s on 16 vCPUs (Intel Xeon)."]}